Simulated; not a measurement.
{"formula": "Co7NiSi16", "space_group": "Fm-3m", "property": "electric field gradients and quadrupole couplings", "method": {"name": "r²SCAN", "program": "dft", "known_error": "In our tests on 74 crystals, 83 quadrupole couplings of various elements lay typically 10% from the measured ones, and within 25% four times in five, though small ones can be far off."}, "notes": ["The gradients are for atoms at rest. Vzz is the tensor's principal value of largest size. A coupling is the size of eQVzz/h, for the isotope's tabulated quadrupole moment Q (Stone, IAEA, INDC(NDS)-0833, 2021). A site's number counts its element's sites in the structure's order."], "caution": "Some of these results are doubtful; see the notes after them.", "structure": {"cell": {"a": 10.639}, "sites": [["Co", "4a", 0, 0, 0], ["Co", "24d", 0, 0.25, 0.25], ["Ni", "4b", 0.5, 0.5, 0.5], ["Si", "32f", 0.1248, 0.1248, 0.1248], ["Si", "32f", 0.3737, 0.3737, 0.3737]], "relaxed_in": "r²SCAN", "starting_structure": "an ordered model of a disordered alloy, made by putting other elements into a structure from the Materials Project or the Crystallography Open Database and relaxing it with the learned potential PET-OMat"}, "values": {"sites": {"Co1": {"Vzz_1e21_V_per_m2": 0.0}, "Co2": {"Vzz_1e21_V_per_m2": 0.39, "asymmetry": 0.19, "Vzz_axis": "along ⟨110⟩", "isotope": "59Co", "quadrupole_coupling_size_MHz": 3.93, "highest_NQR_line_MHz": 0.84}, "Ni": {"Vzz_1e21_V_per_m2": 0.0}, "Si1": {"Vzz_1e21_V_per_m2": 0.0}, "Si2": {"Vzz_1e21_V_per_m2": 1.2, "asymmetry": 0.0}}}, "ground_state": {"method": "r²SCAN", "program": "dft", "energy_above_hull_meV_per_atom": 0, "magnetic_order": "none"}, "notes_on_the_results": {"notes": ["At Co2, a coarser mesh of k-points changes the gradient by 12%.", "By Löwdin's projections, Co2's d orbitals hold 8.12 electrons, and dxy + dx²−y² − (dxz + dyz)/2 − dz² is +0.01, with z along the axis of Vzz. These counts move charge from anions to cations, so they compare only between sites with like neighbours, and to about 0.03 electron. A positive imbalance makes Vzz more positive, but uneven p orbitals, which aren't counted, often outweigh it.", "At Si1, Vzz is under 0.005 in size, and is counted as zero.", "At Si2, a coarser mesh of k-points may change the gradient by up to a quarter, or by 0.04 × 10²¹ V/m² where it is small."]}, "run_times": {"this_property": ["r²SCAN single point with electric field gradients (24 atoms, 9×9×9 k-mesh): 7 s on 16 vCPUs (AMD EPYC).", "r²SCAN single point with electric field gradients (24 atoms, 7×7×7 k-mesh): 10 s on 4 vCPUs (AMD EPYC).", "r²SCAN single point (24 atoms, 9×9×9 k-mesh): 13 s on 16 vCPUs (AMD EPYC).", "Together these used 6.0 vCPU-minutes."]}}